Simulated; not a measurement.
{"formula": "Ti2VIr", "space_group": "Ama2", "property": "a calculation that gave no result", "of": {"calculation": "magnetocrystalline anisotropy", "settings": {"functional": "r2SCAN", "self-consistent": false}}, "method": {"name": "magnetocrystalline anisotropy, for the crystal as relaxed in r²SCAN", "program": "dft"}, "notes": ["The remaining notes are on the crystal's structure and ground state.", "r²SCAN can give a metal moments that are too large, or that the real one lacks, and can choose the wrong order."], "structure": {"cell": {"a": 4.972, "b": 6.928, "c": 6.914}, "sites": [["Ti", "4a", 0, 0, 0], ["Ti", "4b", 0.25, 0.1242, 0.3754], ["V", "4b", 0.25, 0.3746, 0.124], ["Ir", "4b", 0.25, 0.2473, 0.7499]], "relaxed_in": "r²SCAN", "starting_structure": "a calculated one from the Open Quantum Materials Database"}, "ground_state": {"method": "r²SCAN", "program": "dft", "energy_above_hull_meV_per_atom": 77, "magnetic_order": "antiferromagnetic"}, "notes_on_the_results": {"notes": ["The anisotropy is not settled, since the spins' response to spin–orbit coupling comes out unstable. An unstable response may be the method's fault, or the calculated collinear order may be no minimum.", "The remaining notes are on the crystal's structure and ground state.", "The crystal lies 77 meV per atom above another structure of this formula, one from the Materials Project in space group Fm-3m."]}, "run_times": {"this_calculation": ["r²SCAN single point with force-theorem magnetic anisotropy, stopped by an error, 3 runs (16 atoms, 250 k-points, spin-polarised): 2.6 to 5.2 min each on 16 vCPUs (AMD EPYC), summing to 11 min."]}}